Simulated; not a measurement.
{"formula": "CuBeGaSe3", "space_group": "Cm", "property": "point defect", "of": {"defect": "V on Cu's site"}, "method": {"name": "HSE06 supercell at one k-point, with the atoms held where r²SCAN left them after a search in PBEsol, and corrected for its size", "program": "VASP 6.6.1, with our DFT code for the band gap and the permittivities, and pydefect 0.10.1 for the correction", "known_error": "Twelve levels of V to Ni in five semiconductors, none an oxide or halide, lay 0.2 eV too near the valence band on average and up to 0.75."}, "notes": ["Charges from +4 to −2 were calculated, in a supercell of 54 atoms whose images lie 11.5 Å apart. There, at one mean-value k-point, away from Γ, VASP relaxed 43 defect structures with PBEsol, and then, with r²SCAN, the best at each charge that the defect held. A relaxation stops, often at its first step in the second functional, once it is predicted to gain under 4 meV more in the first or 8 meV in the second, and that gain is counted. One that runs out of steps may have up to 50 meV left. The size correction (after Kumagai and Oba) uses a static permittivity of 9.7 to 10.3 by axis.", "VASP then ran HSE06 on five of the defect's structures and on the perfect cell, with the atoms held. Those are the states that were stable in r²SCAN or might become so, with any other spin that lay lowest in PBEsol but that neither of the two could hold, and the hybrid hasn't tested any other charge. The valence-band top is the perfect cell's highest level, moved by r²SCAN's step from its k-point to the true top, and the gap of 1.8 eV is HSE06's by our DFT code.", "Where V has a partly filled d or f shell, its levels are less sure, since its structures and spins come from semilocal functionals, and a hybrid too can misplace such a shell.", "Only the nearest neighbours are listed, so longer bonds may be left out.", "The remaining notes are on the crystal's structure and ground state.", "r²SCAN puts Cu's and Ag's filled d levels too high, so such a compound's gap is typically 0.6 to 1.1 eV too narrow, and can close."], "values": {"host_band_gap_eV": 1.79, "stable_charges": [1, 0], "transition_levels": [{"charges": "+1/0", "above_valence_band_eV": 1.44, "below_conduction_band_eV": 0.35}]}, "structure": {"cell": {"a": 12.736, "b": 3.841, "c": 5.482, "beta": 115.42}, "sites": [["Cu", "2a", 0, 0, 0], ["Be", "2a", 0.3395, 0, 0.3417], ["Ga", "2a", 0.6694, 0, 0.6829], ["Se", "2a", 0.1771, 0, 0.4139], ["Se", "2a", 0.4933, 0, 0.7338], ["Se", "2a", 0.8373, 0, 0.1153]], "relaxed_in": "r²SCAN", "starting_structure": "a calculated one, made by putting other elements into a structure from the Materials Project or the Crystallography Open Database and relaxing it with the learned potential PET-OMat"}, "ground_state": {"method": "r²SCAN", "program": "our DFT code", "energy_above_hull_meV_per_atom": 27, "magnetic_order": "none"}, "notes_on_the_results": {"notes": ["As the Fermi level rises through the gap, the defect's charge goes from +1 to 0. (+1/0) lies 1.44 eV above the valence-band top and 0.35 eV below the conduction-band bottom. No negative state was found to be stable in the gap (though the crossing (0/−1) lies only 0.28 eV inside the conduction band).", "Counting from the valence-band top, the study from r²SCAN's energies, in the same gap, has (+2/+1) at 0.06 eV; (+1/0) at 1.35 eV; (0/−2) at 1.79 eV.", "At a charge of +1, with three unpaired electrons and 93% of the atoms' spin on one V, it has 4 Se at 2.48 to 2.55 Å, where Cu had 4 Se at 2.39 to 2.42 Å. At a charge of 0, with four unpaired electrons and 90% of the atoms' spin on one V, it has 4 Se at 2.45 to 2.53 Å, where Cu had 4 Se at 2.39 to 2.42 Å."]}, "run_times": {"this_property": ["Our DFT code, r²SCAN single point (6 atoms, 72 k-points): 5 s on 4 vCPUs (AMD EPYC 9R45).", "Our DFT code, HSE06 single point with band energies (6 atoms, 135 k-points, bands at 4 k-points): 91 s on 16 vCPUs (AMD EPYC).", "Our DFT code, r²SCAN single point with band energies (6 atoms, 144 k-points, bands at 4 k-points): 9 s on 4 vCPUs (AMD EPYC).", "Our DFT code, r²SCAN DFPT Γ-point phonons, permittivity and Born charges with their ground state (6 atoms, 192 k-points, 1,296-point k-mesh for the density and further k-points of its own for the field's response): 2.0 min on 16 vCPUs (AMD EPYC).", "pydefect, finite-size charge corrections, 47 runs: 2 to 3 s each on 4 vCPUs, summing to 1.9 min.", "Its runs, timed or not, include those on the perfect crystal, and the semilocal search for the defect's structures."]}}